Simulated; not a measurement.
{"property": "core-level binding energies and their shifts (XPS)", "surface": "bare bixbyite Y₂O₃(111)", "species": "SiMe3Cl (chlorotrimethylsilane), after a reaction on the surface. It is split into C3H9Si (bonded to the surface's O and Y) and Cl (bonded to the surface's Y). Within the adsorbate 1 Si–Cl bond opened.", "structure_from": "r²SCAN+rVV10 in our DFT code relaxed it, after a search with a learned potential. That search was for the whole adsorbate and met this product on the way, so other products may lie lower, and the barrier to it wasn't calculated. In that functional it lies at -3.74 eV from the clean slab and the free adsorbate.", "series": ["Core levels of the products of the adsorption of trimethylsilyl compounds, Me3SiX, on bare bixbyite Y₂O₃(111), changing the group X", "Core levels of the products of the adsorption of the methylchlorosilanes on bare bixbyite Y₂O₃(111), changing the number of Cl", "Core levels of the products of the adsorption of SiMe3Cl on bare oxides, changing the oxide", "Core levels of the products of the adsorption of SiMe3Cl on bixbyite Y₂O₃(111), changing how the surface is ended"], "slab": "The slab was cut from the bulk crystal, with 3 trilayers, of which the lowest is held. Its back is bare and relaxed. Here its cell has 72 O, 48 Y, Si, 3 C, 9 H and Cl in all, on 1.94 nm², which makes 0.52 of the added species per nm².", "definition": "A binding energy is the energy that takes one electron out of that atom's core shell, with the other electrons relaxed and the nuclei held, as in the main line of an X-ray photoelectron spectrum (XPS). It counts from the clean face's vacuum level, with the substrate's own lines held where they are on the clean face, as spectra are aligned in practice. A measured spectrum counts from the sample's Fermi level, and so lies several eV lower, so it's the distances between the lines here, the substrate's included, that compare with one. A shift is this line less the other, so that a positive one is a higher binding energy. Its initial-state part is the change in the depth of the shell's Kohn–Sham level without a hole, and its final-state part is the rest, which is negative where the hole is better screened. Satellites, multiplets and vibrations are left out.", "method": "Plane-wave PAW DFT in VASP 6.6.1, in r²SCAN, HSE06 and PBEsol, all on that one structure, with a cutoff of 450 eV, real-space projectors, Gaussian smearing of 0.05 eV, the Γ point, and the Coulomb kernel cut off across the vacuum. The PAW files are O, Y_sv, Si_GW, C, H and Cl_GW. Each energy is the difference of two self-consistent total energies, with and without the hole (ΔSCF). The hole is spherical and has no spin, and the rest of the core is frozen. The runs have no spin. The electron leaves the slab. Our own classical correction turns the thin slab, with a hole in every cell, into a thick solid with one hole. It treats the hole as a charge in a layered dielectric (after Komsa and Pasquarello, Phys. Rev. Lett. 110, 095505, 2013), whose permittivity is the slab's own answer to a field in r²SCAN. With a hole the bands' fillings are held, with few or no empty bands, so VASP's warnings of too few bands and of their order are expected. The energy is minimised until a step gains under 3 meV, or for at most 16 steps (twice, if those still gain over 30), in PBEsol from the ground state's orbitals, and then in each other functional from the last one's. That aims at the state which grows out of the ground state, though where the hole pulls an empty level down, electrons can drift into it. Charges are Bader's, from critic2, and count the hole's own. They're only a rough guide to a shift, since a hole makes its atom's basin swell, and the border between two atoms of one element moves easily. So a species' gain of Bader electrons overstates what the hole draws from the slab, most of all where its atom is bonded to the surface. A bond here is a distance within about 0.4 Å of the sum of two covalent radii. For H that is 0.3 Å, so a line's fragment may be named without an H that bridges to the surface.", "scale": "The calculation gives only differences, so each functional is made to match one measured line of each element, which no shift depends on: Si 2p3/2 at 107.1 eV in SiH4 gas (our estimate from the 107.3 eV that Ozaki et al., 2016 give for Si 2p, which we take for the doublet's centre); Cl 2p3/2 at 207.39 eV in HCl gas (as given by Beach, 1985); C 1s at 290.84 eV in CH4 gas (as given by Wang and Chong, 2025); Y 3d5/2 at 155.8 eV from the Fermi level in yttrium (as given by the X-Ray Data Booklet), with HSE06 made to match r²SCAN on YCp3 gas instead; O 1s at 539.9 eV in H2O gas (as given by Ozaki et al., 2016). ", "known_errors": "Our lab check was on OH, water and small molecules on oxides, half of them on TiO₂. r²SCAN missed 14 measured shifts between two lines of one element in one sample by 0.30 eV on average, or 11% of their mean size (HSE06 by 0.31 eV and PBEsol by 0.29 eV), and by 1.1 at most, and had the right sign in 14 of the 14 of 0.2 eV or more. It missed 4 distances between lines of unlike elements by 0.34 eV on average, or 0.16% (HSE06 by 0.26 eV and PBEsol by 0.53 eV), and by 0.5 at most. That met our own marks. It had no case like this one, with such a species on this sort of substrate, so these values' errors may be larger. A transition metal's own line in a compound is less sure: r²SCAN missed 6 measured shifts of Ti, Cr, Fe and Co between gases by 0.45 eV on average, or 18% (HSE06 by 0.30 eV). The scale of Y is set in a metallic crystal, and carries over to other materials less well. On such scales r²SCAN's binding energies of gases were off from measurements by -0.1 to +0.1 eV for Sn, -1.2 to -0.3 eV for Ti, -1.1 to -0.3 eV for Cr, +0.3 to +0.4 eV for Fe and +0.2 to +0.9 eV for Co (at most 0.3%), and no other element was tested. A distance between such a line and another element's has that error too, and shifts between like compounds should be surer. On the molecules by which we chose the PAW files, r²SCAN's shifts differed on average from those of all-electron PySCF, whose whole core relaxes, by 0.18 eV for Si (7%; 6 molecules; 0.11 eV in the final-state part alone), 0.09 eV for Cl (3%; 7 molecules; 0.03 eV in the final-state part alone), 0.05 eV for C (1%; 10 molecules; 0.03 eV in the final-state part alone), 0.01 eV for Y (1%; 3 molecules; 0.03 eV in the final-state part alone) and 0.03 eV for O (2%; 8 molecules; 0.05 eV in the final-state part alone). In tests on a few insulators and semiconductors, a line moved by 0.03 eV on average and 0.16 at most with the holes twice as far apart, at the same coverage (21 holes, in PBEsol); by 0.03 eV on average and 0.10 at most with a thicker slab (9 holes, in PBEsol); by 0.01 eV on average and 0.08 at most with a finer k-mesh (15 holes, in PBEsol); by 0.03 eV on average and 0.13 at most with a cutoff of 600 eV and exact projectors (9 holes, in r²SCAN). Between our thin slabs of one compound, the distance of the substrate's own lines from each other varies by up to about 0.4 eV (0.7 in SrTiO₃). No shift of a surface species from a free molecule was checked against measurements, and such a one also has the error of the face's vacuum level. The lines are for this coverage, and include the field of the species in the other cells. In three PBEsol tests outside metals, a quarter of the coverage moved a line by 0.14 to 0.37 eV, or 14 to 27% of the species' change to the vacuum level. A line also depends on its structure: bonds 0.02 Å shorter moved one molecule's Hf 4f by 0.22 eV.", "substrate": {"about": "Its own lines are of a hole on one atom near the clean slab's middle, which is only 4 Å under its outermost atoms, moved by their initial-state shifts to the mean of that element's atoms there.", "binding_energy_eV": {"Y 3d5/2": {"r²SCAN": 160.76, "HSE06": 160.86, "PBEsol": 160.67}, "O 1s": {"r²SCAN": 533.81, "HSE06": 533.75, "PBEsol": 534.05}}, "standard_deviation_of_those_atoms'_levels_in_r²SCAN_eV": {"Y": 0.09, "O": 0.18}, "electronic_permittivity_in_the_slab's_middle_in_r²SCAN": 3.9, "change_of_the_vacuum_level_from_the_clean_face's_in_r²SCAN_eV": -0.05}, "lines": [{"line": "Si 2p3/2", "atom": "Si1", "which_is": "Si in C3H9Si, bonded to 3 C, and to O of the surface", "atoms_like_it_with_itself": 1, "bond_lengths_ang": {"C": [1.86, 1.86, 1.9], "surface O": [1.65]}, "height_over_the_clean_face's_outermost_heavy_atom_ang": 1.8, "binding_energy_eV": {"r²SCAN": 105.71, "HSE06": 105.74, "PBEsol": 105.66}, "shifts": [{"from": "free SiMe3Cl's Si bonded to 3 C and Cl", "eV": {"r²SCAN": -1.21, "HSE06": -1.21, "PBEsol": -1.23}, "initial-state_part_in_r²SCAN_eV": -0.3, "final-state_part_in_r²SCAN_eV": -0.91}], "in_r²SCAN": {"bader_charge_without_and_with_the_hole_e": [2.9, 2.23], "species'_gain_of_bader_electrons_with_the_hole": 0.25, "correction_for_the_hole's_images_already_included_eV": 1.94}}, {"line": "Cl 2p3/2", "atom": "Cl2", "which_is": "Cl, bonded to 3 Y of the surface", "atoms_like_it_with_itself": 1, "bond_lengths_ang": {"surface Y": [2.89, 2.9, 3.0]}, "height_over_the_clean_face's_outermost_heavy_atom_ang": 0.9, "binding_energy_eV": {"r²SCAN": 203.21, "HSE06": 203.19, "PBEsol": 203.25}, "shifts": [{"from": "free SiMe3Cl's Cl bonded to Si", "eV": {"r²SCAN": -2.11, "HSE06": -2.11, "PBEsol": -2.07}, "initial-state_part_in_r²SCAN_eV": -0.74, "final-state_part_in_r²SCAN_eV": -1.37}], "in_r²SCAN": {"bader_charge_without_and_with_the_hole_e": [-0.82, -0.01], "species'_gain_of_bader_electrons_with_the_hole": 0.17, "correction_for_the_hole's_images_already_included_eV": 1.77}}, {"line": "C 1s", "atom": "C3", "which_is": "C in C3H9Si, bonded to 3 H and Si, and to Y of the surface", "atoms_like_it_with_itself": 1, "bond_lengths_ang": {"H": [1.09, 1.1, 1.1], "Si": [1.9], "surface Y": [2.99]}, "height_over_the_clean_face's_outermost_heavy_atom_ang": 2.0, "binding_energy_eV": {"r²SCAN": 289.62, "HSE06": 289.68, "PBEsol": 289.61}, "shifts": [{"from": "free SiMe3Cl's C bonded to 3 H and Si", "eV": {"r²SCAN": -0.52, "HSE06": -0.49, "PBEsol": -0.59}, "initial-state_part_in_r²SCAN_eV": 0.61, "final-state_part_in_r²SCAN_eV": -1.13}], "in_r²SCAN": {"bader_charge_without_and_with_the_hole_e": [-0.78, -1.4], "species'_gain_of_bader_electrons_with_the_hole": 0.12, "correction_for_the_hole's_images_already_included_eV": 1.94}}, {"line": "C 1s", "atom": "C4", "which_is": "C in C3H9Si, bonded to 3 H and Si", "atoms_like_it_with_itself": 2, "bond_lengths_ang": {"H": [1.09, 1.09, 1.09], "Si": [1.86]}, "height_over_the_clean_face's_outermost_heavy_atom_ang": 2.7, "binding_energy_eV": {"r²SCAN": 288.9, "HSE06": 288.93, "PBEsol": 288.94}, "shifts": [{"from": "free SiMe3Cl's C bonded to 3 H and Si", "eV": {"r²SCAN": -1.25, "HSE06": -1.24, "PBEsol": -1.26}, "initial-state_part_in_r²SCAN_eV": -0.32, "final-state_part_in_r²SCAN_eV": -0.93}], "in_r²SCAN": {"bader_charge_without_and_with_the_hole_e": [-0.79, -1.43], "species'_gain_of_bader_electrons_with_the_hole": 0.1, "range_of_the_like_atoms'_initial-state_shifts_from_this_one_eV": [0.0, 0.11], "correction_for_the_hole's_images_already_included_eV": 2.03}}, {"line": "Y 3d5/2", "atom": "Y5", "which_is": "surface Y bonded to 5 O, and to Cl of the species", "atoms_like_it_with_itself": 3, "bond_lengths_ang": {"O": [2.19, 2.27, 2.28, 2.3, 2.35], "species Cl": [2.89]}, "height_over_the_clean_face's_outermost_heavy_atom_ang": -0.9, "binding_energy_eV": {"r²SCAN": 161.03, "HSE06": 161.14, "PBEsol": 160.92}, "shifts": [{"from": "the substrate's own line", "eV": {"r²SCAN": 0.27, "HSE06": 0.27, "PBEsol": 0.24}, "initial-state_part_in_r²SCAN_eV": 0.19, "final-state_part_in_r²SCAN_eV": 0.08}], "in_r²SCAN": {"bader_charge_without_and_with_the_hole_e": [2.21, 2.52], "range_of_the_like_atoms'_initial-state_shifts_from_this_one_eV": [-0.22, 0.08], "correction_for_the_hole's_images_already_included_eV": 1.64}}, {"line": "O 1s", "atom": "O6", "which_is": "surface O bonded to 3 Y, and to Si of the species", "atoms_like_it_with_itself": 1, "bond_lengths_ang": {"Y": [2.4, 2.41, 2.42], "species Si": [1.65]}, "height_over_the_clean_face's_outermost_heavy_atom_ang": 0.2, "binding_energy_eV": {"r²SCAN": 535.67, "HSE06": 535.63, "PBEsol": 535.76}, "shifts": [{"from": "the substrate's own line", "eV": {"r²SCAN": 1.86, "HSE06": 1.88, "PBEsol": 1.71}, "initial-state_part_in_r²SCAN_eV": 1.09, "final-state_part_in_r²SCAN_eV": 0.77}], "in_r²SCAN": {"bader_charge_without_and_with_the_hole_e": [-1.59, -0.92], "correction_for_the_hole's_images_already_included_eV": 1.81}}, {"line": "Y 3d5/2", "atom": "Y7", "which_is": "surface Y bonded to 5 O, and to C of the species", "atoms_like_it_with_itself": 1, "bond_lengths_ang": {"O": [2.15, 2.19, 2.19, 2.25, 2.42], "species C": [2.99]}, "height_over_the_clean_face's_outermost_heavy_atom_ang": -0.9, "binding_energy_eV": {"r²SCAN": 161.16, "HSE06": 161.29, "PBEsol": 161.03}, "shifts": [{"from": "the substrate's own line", "eV": {"r²SCAN": 0.4, "HSE06": 0.43, "PBEsol": 0.36}, "initial-state_part_in_r²SCAN_eV": 0.33, "final-state_part_in_r²SCAN_eV": 0.07}], "in_r²SCAN": {"bader_charge_without_and_with_the_hole_e": [2.17, 2.48], "correction_for_the_hole's_images_already_included_eV": 1.65}}], "agreement_of_the_functionals": {"shifts_whose_sign_they_agree_on": 7, "shifts_whose_sign_they_disagree_on": 0, "their_mean_span": "0.06 eV, or 6% of the shifts' mean size"}, "clean_face's_top_atoms'_binding_energies_in_r²SCAN_eV": ["O bonded to 3 Y, 0.3 Å deep: 533.09", "Y bonded to 6 O, 1.0 Å deep: 160.40", "Y bonded to 5 O, 0.8 Å deep: 160.79", "O bonded to 4 Y, 1.6 Å deep: 533.54"], "structure": {"about": "In Å, with z along the outward normal. The atoms with lines are numbered, and the rest of the species and the slab's nearest atoms follow.", "cell_ang": [[14.966, 0.0, 0.0], [-7.483, 12.961, 0.0], [0.0, 0.0, 22.0]], "atoms": ["Si1 0.00 0.00 0.00", "Cl2 -0.21 6.61 -0.95", "C3 0.27 -1.87 0.16", "C4 -1.54 0.51 0.91", "Y5 1.73 7.73 -2.77", "O6 -0.19 0.26 -1.62", "Y7 -0.44 -1.87 -2.75", "H 0.47 -2.15 1.19", "H -0.61 -2.46 -0.14", "H 1.14 -2.21 -0.42", "H -1.47 0.30 1.98", "H -1.70 1.58 0.79", "H -2.42 0.00 0.50", "C 1.51 0.89 0.62", "H 1.68 0.69 1.68", "H 2.41 0.61 0.07", "H 1.39 1.97 0.49", "O -1.85 -0.72 -3.89", "O 0.11 -3.85 -3.49", "O 2.02 9.86 -2.31", "O -2.21 -3.02 -2.14", "O 1.50 -1.10 -3.59", "O 3.75 6.80 -2.29", "O 1.97 8.00 -5.02", "O 1.44 5.59 -3.55", "O -0.34 8.68 -3.34", "Y -2.05 1.33 -2.71", "Y 1.58 1.20 -2.95", "O 3.52 0.46 -2.29", "O -3.77 0.24 -1.85", "Y -0.13 4.22 -2.60", "O 1.83 3.21 -2.13", "Y -2.22 7.52 -2.99", "O -0.27 2.30 -3.86", "O -2.00 3.31 -1.84", "O -1.66 5.47 -3.66", "Y -3.88 -1.72 -2.88", "Y 0.20 10.80 -3.11", "Y 1.96 5.76 -5.66", "Y 3.41 4.63 -2.66", "Y -0.15 8.51 -5.65"]}, "run_times": ["the ground state of a slab in VASP, in PBEsol and then r²SCAN and then HSE06, with its answer to a field (134 atoms): 4,863 s on 16 vCPUs (AMD EPYC).", "a core hole of a slab in VASP, in PBEsol and then r²SCAN and then HSE06, 7 runs (134 atoms): 2,066 to 4,869 s each on 16 vCPUs (AMD EPYC, Intel Xeon)."]}